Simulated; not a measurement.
{"formula": "CuTiF6", "space_group": "P-1", "property": "orbital make-up of the electronic states", "method": {"name": "r²SCAN+U (U = 3 eV on Cu and 1.4 eV on Ti), with Löwdin's projections of the states", "program": "our DFT code", "known_error": "In our tests on eleven compounds of Cr to Ni, VASP's U, which acts on other orbitals than our DFT code's, gave the d states 1 to 9 points more of the valence edge, in one made the lowest empty state another band's, and moved the d states' centre up by up to 0.4 eV and the anion's p down by up to 0.6 in the five where those were compared, while another choice of orbitals often changes a share by 10 to 60% of itself."}, "notes": ["Our DFT code projects the states on free atoms' orbitals, made orthogonal by Löwdin's method, and our own script averages over energy, so counts and shares are approximate.", "A shell's centre is the mean energy of the middle 80% of its filled states, over all its element's atoms, and its marks are the means around their 10% and 90% points. Its count includes its share of the bonds, so a formally empty shell has one too.", "What a shell has below the lowest energy that is counted, as in the 2s bands of N, O and F, is left out, so its count can be short.", "Energies are from the valence-band top, and states are counted down to −12 eV. A shell may have gaps between its marks, so its centre is a mean and needn't be a level. Weight in a distant band can pull a mark far out, and the centre too.", "The U lowers the filled states of the shell that it acts on and raises the empty ones, so these figures depend on its size.", "The shares of the highest filled and the lowest empty state are means over any states that are degenerate with them. Those within 0.3 eV can differ, since a flatter band nearby can outweigh that state.", "The rest of the states lies in shells that aren't named, such as most elements' outer s, or in no orbital, as between the atoms. Most metals' empty p shells aren't projected on, so their neighbours' counts and shares take in part of that weight.", "The remaining notes are on the crystal's structure and ground state.", "In our tests on five chlorides and bromides, the gap in r²SCAN with a U was up to 1.5 eV too narrow. We have tested no fluoride, whose gap may be several eV too narrow.", "r²SCAN+U can choose the wrong magnetic order, or give one to a crystal that really has none.", "With a U, an order of the d orbitals can distort a crystal far more than it really does."], "caution": "The crystal's structure or ground state is in some doubt; see the notes after the results.", "values": {"filled_shells": {"Cu 3d": {"electrons_per_atom": 9.0, "centre_eV": -2.82, "lower_mark_eV": -5.1, "upper_mark_eV": -0.7}, "Ti 3d": {"electrons_per_atom": 1.7, "centre_eV": -3.94, "lower_mark_eV": -5.3, "upper_mark_eV": -2.3}, "F 2p": {"electrons_per_atom": 5.6, "centre_eV": -2.91, "lower_mark_eV": -4.9, "upper_mark_eV": -1.5}}, "shares_within_0.3_eV_of_the_valence_band_top_percent": {"Cu 3d": 60, "F 2p": 36, "Ti 3d": 2, "the rest": 2}, "shares_within_0.3_eV_of_the_conduction_band_bottom_percent": {"Cu 3d": 77, "F 2p": 11, "Ti 3d": 8, "the rest": 4}, "shares_of_the_highest_filled_state_percent": {"Cu 3d": 58, "F 2p": 39, "Ti 3d": 1, "the rest": 2}, "shares_of_the_lowest_empty_state_percent": {"Cu 3d": 75, "Ti 3d": 11, "F 2p": 9, "the rest": 4}}, "structure": {"cell": {"a": 5.038, "b": 5.095, "c": 5.32, "alpha": 91.82, "beta": 116.54, "gamma": 119.06}, "sites": [["Cu", "1a", 0, 0, 0], ["Ti", "1g", 0, 0.5, 0.5], ["F", "2i", 0.1103, 0.8608, 0.7486], ["F", "2i", 0.1202, 0.7372, 0.2644], ["F", "2i", 0.4716, 0.6214, 0.7373]], "relaxed_in": "r²SCAN+U (U = 3 eV on Cu and 1.4 eV on Ti)", "starting_structure": "a calculated one from the Open Quantum Materials Database"}, "ground_state": {"method": "r²SCAN+U", "program": "our DFT code", "energy_above_hull_meV_per_atom": 0, "magnetic_order": "antiferromagnetic"}, "notes_on_the_results": {"notes": ["The remaining notes are on the crystal's structure and ground state.", "The crystal's relaxation began in space group R-3 with 8 atoms in the primitive cell, and didn't keep that symmetry.", "The electrons with a U may settle in several states, and this is the lowest that a search found in this cell."]}, "run_times": {"this_property": ["Our DFT code, r²SCAN+U single point with density of states (16 atoms, 108 k-points, 1,092-point k-mesh for the density of states, spin-polarised): 56 s on 16 vCPUs (AMD EPYC)."]}}